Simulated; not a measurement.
{"formula": "La3Ga2Al", "space_group": "P4/mmm", "property": "optical response and colour of a metal", "method": {"name": "r²SCAN", "program": "dft", "known_error": "In our tests on 21 metals, its reflectance near 633 nm missed the measured one by 4 percentage points in the median, but by 19 to 28 in copper, TiN and AuAl₂, and in an earlier test by 38 in VN."}, "notes": ["The spectrum is that of independent particles, without local fields or spin–orbit coupling. The free electrons' damping isn't calculated, but taken as 0.1 eV. The transitions between bands are smeared by 0.1 eV, and their lifetimes, which would smooth peaks and dips, are left out.", "A reflectance is a flat surface's at normal incidence, and the colour is that of its mirror reflection in daylight. They and ε are means over polarisations. The film is free-standing and has that mean ε, and the sunlight is AM1.5G. The sphere is far smaller than the wavelength, and a value for a range is a mean over photon energy. The dip is the lowest clear local minimum from 390 to 750 nm, and its place is only rough.", "r²SCAN misplaces the f levels of La, so the transitions from or to them are unreliable.", "The lowest plasmon is taken as the first energy at which ε₁ rises through zero with an ε₂ under 2, or under 5 if that zero is sharp. The strongest peak of energy loss can lie far higher. Over 8 eV ε₁ often grazes zero, so the plasmon can be many eV wide, and another zero could have counted. Its energy hasn't been tested against measurement."], "values": {"unscreened_plasma_energy_of_free_electrons_eV": 3.4, "least_unscreened_plasma_energy_over_polarisations_eV": 3.14, "polarisation_of_plasmon_and_onset": "across c", "lowest_plasmon_eV": 12.37, "interband_onset_eV": 0.39, "reflectance_percent": {"450 nm": 63, "550 nm": 62, "633 nm": 57, "650 nm": 59}, "permittivity_at_633_nm": {"ε1": -3.0, "ε2": 21}, "dip_in_reflectance": {"wavelength_nm": 610, "reflectance_percent": 57}, "interband_ε2": {"0.5 eV": 6.6, "0.75 eV": 24, "1 eV": 44, "1.25 eV": 55, "1.5 eV": 44, "2 eV": 22, "3 eV": 10, "5 eV": 6.2}, "plasmonic_quality_−ε1/ε2_at_633_nm": 0.14, "colour_CIELAB": {"L*": 82, "a*": -4, "b*": -2, "C*": 4}, "sunlight_absorbed_by_an_opaque_piece_percent": 37, "daylight_through_a_10_nm_film_percent": 17, "width_of_hyperbolic_range_eV": 0.0, "absorption_of_a_small_sphere_in_water_um2_per_um3": {"400 to 700 nm": 14, "700 to 1350 nm": 3.1}, "mean_interband_ε2_from_800_to_2500_nm": 38}, "structure": {"cell": {"a": 3.787, "c": 11.352}, "sites": [["La", "1a", 0, 0, 0], ["La", "2g", 0, 0, 0.3301], ["Ga", "2h", 0.5, 0.5, 0.1655], ["Al", "1d", 0.5, 0.5, 0.5]], "relaxed_in": "r²SCAN", "starting_structure": "a calculated one from the Alexandria database"}, "ground_state": {"method": "r²SCAN", "program": "dft", "energy_above_hull_meV_per_atom": 75, "magnetic_order": "none"}, "notes_on_the_results": {"notes": ["The free electrons' plasma energy is 3.40 eV (3.5 across c and 3.1 along c). The plasmon is given for light polarised across c, where the crystal conducts best. That polarisation's ε₁ first rises through zero at 0.49 eV, but with an ε₂ of 14 that is too damped to count as a plasmon. The lowest zero that is sharp, or has little loss, is the plasmon at 12.37 eV.", "Up to 8 eV, the mean ε₂ of the transitions between bands has local peaks of 57 at 1.2 eV and 6.5 at 5.1 eV. For light polarised across c, the ε₂ of the transitions between bands first reaches 1 at 0.39 eV. A clear window, in which it stays under 1 just above the plasmon, is looked for only where the plasmon lies under 5 eV.", "Between 0.5 and 5 eV, a small sphere of it in water absorbs with its most prominent peak at 4.40 eV, where its cross-section for each volume is 111 μm² per μm³ and ε is −3.0 + 4.2i. The sphere's plasmon needs ε₁ near −3.5 and a small ε₂."]}, "run_times": {"this_property": ["r²SCAN single point with independent-particle optics (6 atoms, 384 k-points, 192-point k-mesh for the optics, 114 bands, k·p interpolation between the k-points): 78 s on 4 vCPUs (AMD EPYC)."]}}